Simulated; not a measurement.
{"formula": "BaFe2(SeO3)4", "space_group": "P2/c", "property": "relaxed structure and formation energy", "method": {"name": "r²SCAN+U (U = 2.5 eV on Fe)", "program": "dft", "known_error": "On oxides and halides with a U in our tests, it missed measured formation enthalpies by 0.03 eV per atom and volumes by 1% on average. Its competing phases and elements may have used any of our builds. Put on one zero, their energies agreed within 0.13 meV per atom in nine of ten, but about one magnetic run in fifty ended in another state."}, "notes": ["A learned potential took the relaxation's first steps, and DFT finished it. No distortion of lower symmetry was looked for, except any that an order of spins or orbitals brings, so the crystal may be unstable against one.", "The hull is built from a list of measured and predicted phases of these elements, in the same method. Most of those were relaxed by a learned potential and then loosely by DFT, which in a few left the potential's cell as it was.", "The energies of the metals with a U, and of O₂, F₂ and Cl₂, each have a shift that is fitted to measured formation enthalpies.", "A label such as Fe1 counts that element's sites, in the structure's order.", "The formation energy is relative to bcc Ba, Fe's fitted energy, trigonal Se and O₂'s fitted energy.", "Our list of phases has no other structure of this formula, so none was compared.", "Its gap is called direct or indirect in the zone of the magnetic cell, which is twice as large as the crystal's primitive cell and folds its bands.", "In our tests on oxides, the gap in r²SCAN with a U missed measured ones by 0.5 eV on average, and was about as often too wide as too narrow.", "r²SCAN+U can choose the wrong magnetic order, or give one to a crystal that really has none."], "structure": {"cell": {"a": 10.147, "b": 5.262, "c": 13.892, "beta": 130.37}, "sites": [["Ba", "2e", 0, 0.4333, 0.25], ["Fe", "2a", 0, 0, 0], ["Fe", "2b", 0.5, 0.5, 0], ["Se", "4g", 0.2529, 0.4946, 0.095], ["Se", "4g", 0.342, 0.0075, 0.8179], ["O", "4g", 0.0907, 0.3124, 0.9689], ["O", "4g", 0.1382, 0.0784, 0.1852], ["O", "4g", 0.1857, 0.2112, 0.5281], ["O", "4g", 0.2962, 0.2881, 0.852], ["O", "4g", 0.3501, 0.1938, 0.4178], ["O", "4g", 0.4214, 0.4481, 0.099]], "relaxed_in": "r²SCAN+U (U = 2.5 eV on Fe)", "before_relaxation": {"source": "a measured one from the Crystallography Open Database", "space_group": "P2/c", "cell": {"a": 10.098, "b": 5.238, "c": 13.81, "beta": 130.31}, "sites": [["Ba", "2e", 0, 0.4381, 0.25], ["Fe", "2a", 0, 0, 0], ["Fe", "2b", 0.5, 0.5, 0], ["Se", "4g", 0.2544, 0.4935, 0.0964], ["Se", "4g", 0.3408, 0.0061, 0.8173], ["O", "4g", 0.0919, 0.3119, 0.9702], ["O", "4g", 0.1365, 0.0779, 0.1849], ["O", "4g", 0.188, 0.2109, 0.5314], ["O", "4g", 0.2965, 0.2876, 0.852], ["O", "4g", 0.3491, 0.1947, 0.4176], ["O", "4g", 0.4217, 0.4491, 0.0993]]}}, "values": {"formation_energy_eV_per_atom": -1.467, "energy_above_hull_meV_per_atom": 0, "band_gap_eV": 2.57, "gap_is_direct": false, "least_direct_gap_eV": 2.59, "density_g_per_cm3": 4.45, "volume_Å3_per_atom": 14.87, "magnetic_order": "antiferromagnetic", "kind_of_order_is_decided_in_this_method": true, "net_moment_μB_per_formula_unit": 0.0, "dimensions_of_bonding": 3, "is_polar": false, "nearest_neighbours_Å": {"Se–O": 1.69, "Fe–O": 1.99, "Ba–O": 2.77}, "neighbours": {"Ba": "10 O at 2.77 to 3.23 Å", "Fe1 and Fe2": "6 O at 1.99 to 2.06 Å [FeO₆ octahedron, angles 86 to 94°]", "Se1 and Se2": "3 O at 1.69 to 1.72 Å [SeO₃ trigonal pyramid]", "O1, O2, O4 and O5": "1 Se at 1.70 to 1.72 Å, 1 Fe at 1.99 to 2.06 Å (Se–O–Fe 118 to 132°) and 1 Ba at 2.77 to 2.99 Å", "O3": "1 Se at 1.70 Å, 1 Fe at 2.00 Å (Se–O–Fe 127°) and 1 Ba at 3.23 Å", "O6": "1 Se at 1.69 Å and 1 Fe at 2.01 Å (Se–O–Fe 143°)"}, "shortest_distances_of_other_pairs_Å": {"Ba–Fe": 3.89}, "lowest_mixture_of_other_formulas": [{"formula": "Fe2O(SeO3)2", "space_group": "Pccn", "share_of_atoms": 0.579, "formation_energy_eV_per_atom": -1.267, "structure_is_from": "the Materials Project"}, {"formula": "BaSe2O5", "space_group": "P2_1/c", "share_of_atoms": 0.421, "formation_energy_eV_per_atom": -1.683, "structure_is_from": "the Materials Project"}], "energy_above_that_mixture_meV_per_atom": -24}, "measured": ["Measured at an unlisted temperature: a = 10.098 Å, b = 5.238 Å, c = 13.810 Å and β = 130.31° (Giester, Journal of Alloys and Compounds 308, 71, 2000; COD 1521075). The relaxed volume is 1.4% larger. In the measured cell, the relaxed fractional coordinates put every atom within 0.04 Å of its measured place.", "Measured: volume 14.66 Å³/atom (diffraction)."], "notes_on_the_results": {"notes": ["Through its 10 O, Ba shares edges with 4 Fe and 4 Se, and corners with 2 Fe and 2 Se. Through its 6 O, Fe1 shares edges with 2 Ba, and corners with 2 Ba and 6 Se. Through its 6 O, Fe2 shares edges with 2 Ba, and corners with 6 Se. Through its 3 O, Se1 shares an edge with 1 Ba, and corners with 3 Fe. Through its 3 O, Se2 shares an edge with 1 Ba, and corners with 1 Ba and 3 Fe.", "The relaxed crystal is itself among the listed phases, one from the Materials Project, and the Materials Project or the COD lists a sample in its space group.", "Occupations of the d shells' natural orbitals, out of 1 for each spin, with U = 2.5 eV on Fe: Fe1, majority 1.00 × 2, 0.99 × 3 and minority 0.25, 0.23, 0.09 × 2, 0.08; Fe2, majority 1.00 × 2, 0.99 × 3 and minority 0.25, 0.24, 0.09 × 2, 0.08."]}, "run_times": {"relaxation_and_ground_state": ["The learned potential PET-OMat, first guess at the structure, which DFT may not use (38 atoms): 12 s on 4 vCPUs (AMD EPYC).", "r²SCAN+U single point, 36 runs (spin-polarised): from 11 s (38 atoms, 18 k-points, light settings) to 56 s (76 atoms, 45 k-points) on 16 vCPUs (AMD EPYC), summing to 15 min.", "r²SCAN+U single point (38 atoms, 18 k-points, light settings): 25 s on 4 vCPUs (AMD EPYC).", "r²SCAN+U relaxation (38 atoms, 18 k-points, spin-polarised, 8 steps): 34 s on 16 vCPUs (AMD EPYC).", "r²SCAN+U single point with band energies, 3 runs (76 atoms, 45 k-points, spin-polarised): from 1.7 min (bands at 15 k-points) to 2.7 min (bands at 42 k-points) on 16 vCPUs (AMD EPYC), summing to 7.0 min.", "Together these used 6.1 vCPU-hours."]}}